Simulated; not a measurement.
{"formula": "K3CrF6", "space_group": "Fm-3m", "property": "electric field gradients and quadrupole couplings", "method": {"name": "r²SCAN+U (U = 1 eV on Cr)", "program": "dft", "known_error": "In our tests on 74 crystals, none a known magnet or with a U, 83 quadrupole couplings lay typically 10% from the measured ones, but small ones can be far off, and in four salts with nearly degenerate d orbitals Fe's Mössbauer splittings were mostly 1.6 to 3 times too large."}, "notes": ["The gradients are for atoms at rest. Vzz is the tensor's principal value of largest size. A site's number counts its element's sites in the structure's order.", "The gradients are those of the magnetic state, whose order, uneven filling of the orbitals or slight distortion can give a site a gradient or an asymmetry that the structure's symmetry forbids. Where it makes a site's atoms differ, the largest is given.", "The remaining notes are on the crystal's structure and ground state.", "In our tests on five chlorides and bromides, the gap in r²SCAN with a U was up to 1.5 eV too narrow. We have tested no fluoride, whose gap may be several eV too narrow.", "r²SCAN+U can choose the wrong magnetic order, or give one to a crystal that really has none."], "caution": "The crystal's structure or ground state is in some doubt; see the notes after the results.", "structure": {"cell": {"a": 8.725}, "sites": [["K", "4a", 0, 0, 0], ["K", "8c", 0.25, 0.25, 0.25], ["Cr", "4b", 0.5, 0.5, 0.5], ["F", "24e", 0.2815, 0, 0]], "relaxed_in": "r²SCAN+U (U = 1 eV on Cr)", "starting_structure": "a calculated one from the Materials Cloud three-dimensional crystals database, as copied in the data set Massive Atomic Diversity"}, "values": {"sites": {"K1": {"Vzz_1e21_V_per_m2": 0.0}, "K2": {"Vzz_1e21_V_per_m2": 0.0}, "Cr": {"Vzz_1e21_V_per_m2": 0.0}, "F": {"Vzz_1e21_V_per_m2": 6.27, "asymmetry": 0.0, "Vzz_axis": "along ⟨100⟩ (towards a neighbouring Cr)"}}}, "ground_state": {"method": "r²SCAN+U", "program": "dft", "energy_above_hull_meV_per_atom": 28, "magnetic_order": "ferromagnetic", "kind_of_order_is_decided_in_this_method": false}, "notes_on_the_results": {"notes": ["Among the atoms of F, Vzz lies along 3 different directions.", "By Löwdin's projections, F's p orbital along the axis of Vzz holds 1.84 electrons, and the two across it 1.95 each on average. These counts move charge from anions to cations, so they compare only between sites with like neighbours, and to about 0.03 electron. In our tests an imbalance of under 0.2 electron followed the gradient poorly.", "The remaining notes are on the crystal's structure and ground state.", "The crystal lies 28 meV per atom above another structure of this formula, one built by analogy with a form of Na₃CrF₆, in space group P2_1/c.", "The magnetic order is undecided, since the lowest states are too close to rank with confidence."]}, "run_times": {"this_property": ["r²SCAN+U single point with electric field gradients (10 atoms, 6×6×6 k-mesh, spin-polarised): 11 s on 4 vCPUs (AMD EPYC).", "r²SCAN+U single point (10 atoms, 6×6×6 k-mesh, spin-polarised): 14 s on 4 vCPUs (AMD EPYC).", "Together these used 1.7 vCPU-minutes."]}}